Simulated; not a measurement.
{"formula": "Cr5MnSi2", "space_group": "P-4m2", "property": "magnetic ordering temperature, exchange couplings and magnons", "method": {"name": "r²SCAN linear response, with a classical Monte Carlo", "program": "The DFT code and UppASD 6.0.2"}, "notes": ["The spins are turned slightly, with all the electrons free to relax, and the energy is mapped on E = −Σ J e·e over pairs of unit vectors, so a positive J favours parallel spins.", "The model leaves out anisotropy, which can hold a collinear order against a small gain.", "The Curie–Weiss temperature is much rougher than an ordering temperature, and can have the wrong sign where couplings compete.", "A coupling's neighbours are the number of such pairs that an atom of its first site has, on average.", "An element's sites are numbered as they come in the structure.", "The remaining notes are on the crystal's structure and ground state.", "r²SCAN puts the magnetic metals Cr, Fe and Co too low in energy beside many of their compounds, so one that has been made can seem unstable, most of all where that element is among its competing phases.", "r²SCAN can give a metal moments that are too large, or that the real one lacks, and can choose the wrong order."], "caution": "The crystal's structure or ground state is in some doubt; see the notes after the results.", "structure": {"cell": {"a": 4.516, "c": 4.537}, "sites": [["Cr", "1a", 0, 0, 0], ["Cr", "4k", 0.2489, 0.5, 0.2476], ["Mn", "1d", 0, 0, 0.5], ["Si", "2g", 0, 0.5, 0.7473]], "relaxed_in": "r²SCAN", "starting_structure": "a guess, made by putting other elements into another crystal's structure, and relaxing or resizing it with learned potentials"}, "values": {"curie_temperature_K": null, "mean_field_temperature_K": null, "curie_weiss_temperature_K": -1800, "model_keeps_the_order": false, "magnon_bandwidth_meV": null, "mean_spins_with_what_they_induce_μB": {"Cr1": 1.47, "Cr2": 1.12, "Mn": 1.85}, "chief_couplings": [{"pair": "Cr2–Cr2", "distance_Å": 2.25, "neighbours": 1, "spins": "opposed", "J_meV": -80.7}, {"pair": "Cr2–Cr2", "distance_Å": 2.27, "neighbours": 1, "spins": "opposed", "J_meV": -68.4}, {"pair": "Cr2–Cr2", "distance_Å": 2.76, "neighbours": 2, "spins": "half opposed", "J_meV": -15.5}, {"pair": "Cr2–Cr2", "distance_Å": 2.8, "neighbours": 0.5, "spins": "parallel", "J_meV": -18.1}, {"pair": "Cr2–Cr2", "distance_Å": 2.8, "neighbours": 1, "spins": "opposed", "J_meV": -11.9}, {"pair": "Cr2–Cr2", "distance_Å": 2.8, "neighbours": 0.5, "spins": "parallel", "J_meV": -6.0}, {"pair": "Cr1–Mn", "distance_Å": 2.27, "neighbours": 2, "spins": "opposed", "J_meV": -128.0}, {"pair": "Cr1–Cr2", "distance_Å": 2.76, "neighbours": 8, "spins": "half opposed", "J_meV": {"from": -34.1, "to": -20.6}}, {"pair": "Cr2–Mn", "distance_Å": 2.77, "neighbours": 1, "spins": "parallel", "J_meV": -19.1}, {"pair": "Cr2–Mn", "distance_Å": 2.77, "neighbours": 1, "spins": "opposed", "J_meV": 5.6}, {"pair": "Cr2–Mn", "distance_Å": 4.23, "neighbours": 0.5, "spins": "parallel", "J_meV": -8.1}, {"pair": "Cr2–Mn", "distance_Å": 4.23, "neighbours": 3, "spins": "67% opposed", "J_meV": -4.7}, {"pair": "Cr2–Mn", "distance_Å": 4.23, "neighbours": 0.5, "spins": "parallel", "J_meV": -1.8}]}, "ground_state": {"method": "r²SCAN", "program": "dft", "energy_above_hull_meV_per_atom": 41, "magnetic_order": "ferrimagnetic"}, "notes_on_the_results": {"notes": ["In this calculation it is a metal.", "All of one atom's couplings add up to: Cr1 +268, Cr2 +154, Mn +88.7 meV. In such a sum each counts as positive where it favours this order. The model fades them out between 12 and 24 Å, and each sum is of the faded ones, though the chief couplings are given whole. Pairs that the crystal's symmetry relates have different couplings in this order, which no Heisenberg model on a rigid lattice would give. One cause may be that the order strains the cell, so that the pairs' lengths differ from those listed by up to 0.02 Å. The couplings are therefore averaged, and then add up to: Cr1 +224, Cr2 +164, Mn +179 meV. In the model, parallel spins lie 312 meV per spin above this order, with the structure held.", "Cooled in UppASD, the model ends in a spiral or canted state, 18 meV per spin below this order. That gain is 17.3% of the cooled state's energy. In that state the Cr1–Cr2 pairs at 2.76 Å that are parallel in this order have a mean cosine of −0.08, and the Cr1–Cr2 pairs at 2.76 Å that are opposed in this order have a mean cosine of −0.08. That is for the averaged couplings. With those that were calculated, a small turn lowers this order's energy markedly, so a canted state or another order may lie lower.", "In a classical Monte Carlo (UppASD) the cooled state orders at 446 K, against 1090 K in mean field. Since that state isn't the collinear order that was calculated, neither of its temperatures is given as a value. Couplings from small turns may not hold so far from the calculated order, so they suggest only that turning some spins would lower it. Pairs with the small moments of Cr2 carry 78% of the couplings. Such moments change their size as they turn, which the model leaves out, so the temperatures are rough. In a ferrimagnet the Curie–Weiss temperature describes only the susceptibility far above the transition, and says little about the transition itself.", "The response is on a k-mesh of 1,024 points, with a smearing of 0.1 eV.", "A metal's distant couplings converge slowly. In our test on 142 metals of up to 16 atoms, by the force theorem, a k-mesh 1.5 times as fine, with the couplings faded out by 36 Å, changed the mean-field temperature by a median 1%. It changed those stiffnesses and magnon speeds that we would give as values by a median 3%, and one in ten by over 14%, and it reversed the order's stability against small turns in 9 of the metals.", "The remaining notes are on the crystal's structure and ground state.", "In its magnetic order, a distortion strains the crystal by up to 0.2% and shifts atoms by up to 0.02 Å, which is averaged out in the structure that is given."]}, "run_times": {"this_property": ["r²SCAN single point (8 atoms, 144 k-points, spin-polarised, light settings): 16 s on 4 vCPUs (AMD EPYC).", "r²SCAN single point with exchange couplings (8 atoms, 1,024 k-points, spin-polarised): 20 min on 16 vCPUs (Intel Xeon).", "UppASD, classical Heisenberg Monte Carlo temperature scan with the model's ground state (6 spins and 11,266 couplings per cell, supercells of some thousands of spins): 16 min on 4 vCPUs (AMD EPYC).", "Together these used 6.3 vCPU-hours."]}}